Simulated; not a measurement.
{"formula": "Ca2InSn3", "space_group": "Cmmm", "property": "electric field gradients and quadrupole couplings", "method": {"name": "r²SCAN", "program": "dft", "known_error": "In our tests on 74 crystals, 83 quadrupole couplings of various elements lay typically 10% from the measured ones, and within 25% four times in five, though small ones can be far off."}, "notes": ["The gradients are for atoms at rest. Vzz is the tensor's principal value of largest size. A coupling is the size of eQVzz/h, for the isotope's tabulated quadrupole moment Q (Stone, IAEA, INDC(NDS)-0833, 2021). A site's number counts its element's sites in the structure's order.", "Spin–orbit coupling is left out, which can move the gradients at and beside In and Sn. In our tests it moved some heavy elements' by next to nothing, and Bi's in Bi₂Se₃ by over half."], "caution": "Some of these results are doubtful; see the notes after them.", "values": {"sites": {"Ca": {"Vzz_1e21_V_per_m2": -0.45, "asymmetry": 0.77, "isotope": "43Ca", "quadrupole_coupling_size_MHz": 0.448, "highest_NQR_line_MHz": 0.09}, "In": {"Vzz_1e21_V_per_m2": -9.87, "asymmetry": 0.1, "Vzz_axis": "along a", "isotope": "115In", "quadrupole_coupling_size_MHz": 184, "highest_NQR_line_MHz": 30.7}, "Sn1": {"Vzz_1e21_V_per_m2": 17.9, "asymmetry": 0.36}, "Sn2": {"Vzz_1e21_V_per_m2": -20.1, "asymmetry": 0.58}}}, "structure": {"cell": {"a": 4.702, "b": 14.692, "c": 4.68}, "sites": [["Ca", "4i", 0, 0.3455, 0], ["In", "2a", 0, 0, 0], ["Sn", "2c", 0.5, 0, 0.5], ["Sn", "4j", 0, 0.1757, 0.5]], "relaxed_in": "r²SCAN", "starting_structure": "a calculated one, made by putting other elements into a structure from the Materials Project or the Crystallography Open Database and relaxing it with the learned potential PET-OMat"}, "ground_state": {"method": "r²SCAN", "program": "dft", "energy_above_hull_meV_per_atom": 82, "magnetic_order": "none"}, "notes_on_the_results": {"notes": ["By Löwdin's projections, In's p orbital along the axis of Vzz holds 0.70 electrons, and the two across it 0.58 each on average. These counts move charge from anions to cations, so they compare only between sites with like neighbours, and to about 0.03 electron. In our tests an imbalance of under 0.2 electron followed the gradient poorly.", "At Ca, Sn1 and Sn2, a coarser mesh of k-points may change the gradient by up to a quarter, or by 0.04 × 10²¹ V/m² where it is small."]}, "run_times": {"this_property": ["r²SCAN single point with electric field gradients, 2 runs (6 atoms): 10 s (1,200 k-points) and 16 s (2,496 k-points) on 16 vCPUs (AMD EPYC).", "r²SCAN single point (6 atoms, 576 k-points): 22 s on 4 vCPUs (AMD EPYC).", "Together these used 8.4 vCPU-minutes."]}}